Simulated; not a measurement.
{"formula": "IrZnSn4", "space_group": "C2/m", "property": "Mössbauer parameters", "of": {"nucleus": "193Ir"}, "method": {"name": "r²SCAN", "program": "dft", "known_error": "These runs use's own PAW data, which differ from the ground state's."}, "notes": ["Spin–orbit coupling is left out, which can move the gradients at and beside Ir and Sn. In our tests it moved some heavy elements' by next to nothing, and Bi's in Bi₂Se₃ by over half.", "The remaining notes are on the crystal's structure and ground state.", "r²SCAN puts grey tin, the reference for Sn, about 0.1 eV per atom too far below white tin, the metal (against the real difference in Mehl et al., arXiv:2010.07168). So a metal's formation energy can be about 0.1 eV too high for each Sn atom, as our fit to measured intermetallics also finds, with a wide scatter. That changes its energy above the hull only where elemental Sn is a competing phase."], "values": {"sites": {"Ir": {"isomer_shift_mm_per_s": -0.95, "quadrupole_splitting_mm_per_s": 0.46, "Vzz_1e21_V_per_m2": 2.81, "asymmetry": 0.63, "Vzz_axis": "at 89° to its shortest bond (to Sn)"}}}, "structure": {"cell": {"a": 9.598, "b": 9.554, "c": 7.092, "beta": 127.31}, "sites": [["Ir", "4g", 0, 0.2471, 0], ["Zn", "4f", 0.25, 0.25, 0.5], ["Sn", "4i", 0.0059, 0, 0.2243], ["Sn", "4i", 0.3017, 0, 0.7655], ["Sn", "8j", 0.1404, 0.3436, 0.772]], "relaxed_in": "r²SCAN", "starting_structure": "a calculated one from the Alexandria database"}, "ground_state": {"method": "r²SCAN", "program": "dft", "energy_above_hull_meV_per_atom": 144, "magnetic_order": "none"}, "notes_on_the_results": {"notes": ["The parameters are for atoms at rest. Velocities are for the γ ray of 73 keV. The splitting has the sign of eQVzz, for the ground level's tabulated quadrupole moment Q of +751 mb (Stone, IAEA, INDC(NDS)-0833, 2021).", "By Löwdin's projections in the DFT code, Ir's d orbitals hold 8.21 electrons, and dxy + dx²−y² − (dxz + dyz)/2 − dz² is −0.13, with z along the axis of Vzz. These counts move charge from anions to cations, so they compare only between sites with like neighbours, and to about 0.03 electron. A positive imbalance makes Vzz more positive, but uneven p orbitals, which aren't counted, often outweigh it.", "The isomer shift is against Ir metal, from the density at the nucleus by a straight line that is fitted to the measured shifts of 7 sites. So few sites make the known error itself unsure, and five of them are complex ions, which we calculated in salts of our own choice."]}, "run_times": {"this_property": ["r²SCAN single point with electric field gradients (12 atoms, 810 k-points): 28 s on 16 vCPUs (Intel Xeon).", "r²SCAN single point with electric field gradients on a coarser k-mesh as a check (12 atoms, 360 k-points): 53 s on 4 vCPUs (Intel Xeon).", "r²SCAN single point (12 atoms, 360 k-points): 18 s on 16 vCPUs (AMD EPYC).", "Together these used 16 vCPU-minutes."]}}